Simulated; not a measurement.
{"formula": "Cu3NbTe4", "space_group": "P-43m", "property": "Seebeck coefficient against doping and temperature", "of": {"carriers": "electrons"}, "method": {"name": "Boltzmann equation at a constant relaxation time, on r²SCAN's bands with spin–orbit coupling and without rVV10", "program": "The DFT code and BoltzTraP2 26.3.1"}, "notes": ["BoltzTraP2 interpolated the bands from 75 k-points that symmetry leaves distinct, and misses further points near the edges by about 2 meV.", "Each mass is that of one parabolic band with as many electrons and the same conductivity or Seebeck coefficient. Those are of the electrons alone, and count the undoped crystal's own among them.", "While one sign of carrier conducts, the coefficient depends on how the relaxation time changes with energy, and not on its length. The second set of values has scattering in proportion to the density of states, which in doped crystals missed measurements by more, nearly always falling short, and sometimes had the wrong sign.", "The highest power factor is sought among the dopings of 10¹⁷ to 10²¹ per cm³ that give the coefficient the carriers' own sign, and leave the Fermi level within 0.5 eV of the gap.", "Doping only moves the Fermi level in the static crystal's bands, which is crude at 10²¹ per cm³. Phonon drag and polarons are left out, and whether the crystal can be so doped or so heated isn't calculated.", "The remaining notes are on the crystal's structure and ground state.", "r²SCAN+rVV10 puts Cu's and Ag's filled d levels too high, so such a compound's gap is typically 0.6 to 1.1 eV too narrow, and can close."], "caution": "Some of these results are doubtful; see the notes after them.", "values": {"net_doping_per_cm3": [1e+18, 1e+19, 1e+20, 1e+21], "seebeck_coefficient_microvolt_per_K": {"300 K": [-602, -404, -214, -69], "600 K": [-692, -494, -298, -121], "900 K": [-400, -540, -349, -163]}, "seebeck_coefficient_with_scattering_by_density_of_states_microvolt_per_K": {"300 K": [-550, -352, -166, -33], "600 K": [-634, -437, -242, -64], "900 K": [100, -462, -288, -100]}, "conductivity_over_relaxation_time_1e18_per_ohm_m_s": {"300 K": [0.026, 0.26, 2.6, 23], "600 K": [0.023, 0.23, 2.3, 20], "900 K": [0.028, 0.19, 1.9, 16]}, "undoped_seebeck_coefficient_microvolt_per_K": {"600 K": 315, "900 K": 217}, "undoped_seebeck_coefficient_with_scattering_by_density_of_states_microvolt_per_K": {"600 K": 744, "900 K": 494}, "undoped_conductivity_over_relaxation_time_1e18_per_ohm_m_s": {"600 K": 0.00053, "900 K": 0.024}, "undoped_carriers_of_each_sign_per_cm3": {"600 K": 7400000000000000.0, "900 K": 4.2e+17}, "fermi_level_above_the_conduction_band_bottom_eV": {"300 K": [-0.12, -0.06, 0.01, 0.14], "600 K": [-0.29, -0.17, -0.05, 0.12], "900 K": [-0.48, -0.32, -0.13, 0.07]}, "conductivity_mass_in_electron_masses": {"300 K": [1.1, 1.1, 1.1, 1.2], "600 K": [1.2, 1.2, 1.2, 1.4], "900 K": [1.5, 1.5, 1.5, 1.8]}, "seebeck_mass_in_electron_masses": {"300 K": [2.3, 2.3, 2.3, 2.4], "600 K": [2.3, 2.3, 2.3, 2.3], "900 K": [2.3, 2.3, 2.3, 2.3]}, "highest_power_factor_over_relaxation_time_1e10_W_per_m_K2_s": {"300 K": 14, "600 K": 31, "900 K": 43}, "doping_at_that_power_factor_per_cm3": {"300 K": 3e+20, "600 K": 6e+20, "900 K": 9e+20}, "seebeck_coefficient_at_that_power_factor_microvolt_per_K": {"300 K": -134, "600 K": -161, "900 K": -174}, "gap_of_these_bands_eV": 1.01}, "structure": {"cell": {"a": 5.906}, "sites": [["Cu", "3c", 0, 0.5, 0.5], ["Nb", "1b", 0.5, 0.5, 0.5], ["Te", "4e", 0.2408, 0.2408, 0.2408]], "relaxed_in": "r²SCAN+rVV10", "starting_structure": "a calculated one from the Materials Project"}, "ground_state": {"method": "r²SCAN+rVV10", "program": "dft", "energy_above_hull_meV_per_atom": 0, "magnetic_order": "none"}, "notes_on_the_results": {"notes": ["The undoped crystal's own electrons and holes change the coefficient by 10 μV/K or more up to 10¹⁸ per cm³ at 900 K, and the second set's often at heavier doping and lower temperature too. Those values hang on the gap, and on giving electrons and holes the same relaxation time. r²SCAN usually makes a gap too narrow. HSE06 gives these bands a gap of 1.41 eV.", "The bands have a gap of 1.01 eV, against a gap of 1.09 eV without spin–orbit coupling.", "Within 0.3 eV of their bottom, the conduction bands have minima at X (3 valleys), at a point near k = (0.5, 0.5, 0.12) (6 valleys, 0.25 eV higher) and at Γ (one valley, 0.27 eV higher). Here k is in the reciprocal axes of the conventional cell. Valleys with a barrier of under 15 meV between them count as one.", "The undoped values hang on the gap, and the coefficient above all on the assumption that electrons and holes have the same relaxation time. At 600 K they hold only for a perfect crystal, since a real one's defects can outnumber so few carriers. At 600 K the coefficient can be tens of μV/K off, since the sums count no state over 18 kT from the Fermi level. At 300 K the gap is too wide for the sums to give them."], "on_the_method": {"known_error": "In our only tests with gaps over 1 eV in r²SCAN, on three oxides and TiCoSb, whose gaps reach 2.2 eV, it fell short of all 14 measured coefficients, typically by a third."}}, "run_times": {"this_property": ["r²SCAN single point, 2 runs (8 atoms): 13 s (256 k-points) and 15 s (54 k-points) on 4 vCPUs.", "r²SCAN single point with band energies, 2 runs (8 atoms, 54 k-points): 7 s (bands at 19 k-points) and 8 s (bands at 13 k-points) on 4 vCPUs (Intel Xeon).", "r²SCAN+SOC single point with band energies, 2 runs (8 atoms, 54 k-points): 10 s (bands at 19 k-points) and 37 s (bands at 81 k-points) on 16 vCPUs (AMD EPYC).", "r²SCAN+SOC single point with band energies (8 atoms, 54 k-points, bands at 15 k-points): 31 s on 4 vCPUs (AMD EPYC).", "BoltzTraP2, band interpolation and Boltzmann transport (8 atoms, 16 bands, 75 irreducible k-points): 5 s on 4 vCPUs (Intel Xeon).", "BoltzTraP2, band interpolation and search for valleys (8 atoms, 16 bands, 75 irreducible k-points): 2 s on 4 vCPUs (Intel Xeon).", "Together these used 18 vCPU-minutes."]}}